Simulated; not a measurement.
{"formula": "SrYCoO4", "space_group": "Aem2", "property": "Bader charges", "method": {"name": "r²SCAN+U (U = 2.3 eV on Co), with Bader's analysis of the density", "program": "our DFT code", "known_error": "In our tests on over 100 crystals, our DFT code's and VASP's mean charges of an element differed by 0.01 e in the median, and by about 0.3 e at most, in perchlorates, where our DFT code's match a calculation with all the electrons."}, "notes": ["Sites are numbered by element in the order of the structure's list, and are given only where an element's atoms differ by 0.05 e or more.", "A Bader charge is not an oxidation state: in a salt it's usually smaller, and in an alloy it also counts how the atoms share the space.", "Our own script averages the atoms' charges, and gives any maximum of the density on a bond between two like atoms of a non-metal or metalloid to those atoms.", "The remaining notes are on the crystal's structure and ground state.", "In a compound of low-spin Fe, Co or Ni without moments, the gap in r²SCAN+U can be too wide as well as too narrow."], "caution": "The crystal's structure or ground state is in some doubt; see the notes after the results.", "values": {"mean_charges_e": {"Sr": 1.58, "Y": 2.21, "Co": 1.49, "O": -1.32}, "charges_of_unlike_sites_e": {"O1": -1.27, "O2": -1.27, "O3": -1.4, "O4": -1.33}, "mean_basin_volumes_Å3": {"Sr": 15.0, "Y": 12.7, "Co": 7.0, "O": 12.2}}, "structure": {"cell": {"a": 5.315, "b": 5.274, "c": 11.897}, "sites": [["Sr", "4c", 0.2473, 0.25, 0], ["Y", "4c", 0.2665, 0.25, 0.2801], ["Co", "4c", 0.2489, 0.25, 0.6403], ["O", "4a", 0, 0, 0.1642], ["O", "4b", 0.5, 0, 0.1464], ["O", "4c", 0.2358, 0.25, 0.4698], ["O", "4c", 0.2841, 0.25, 0.8019]], "relaxed_in": "r²SCAN+U (U = 2.3 eV on Co)", "starting_structure": "a calculated one from the Materials Project"}, "ground_state": {"method": "r²SCAN+U", "program": "our DFT code", "energy_above_hull_meV_per_atom": 52, "magnetic_order": "none"}, "notes_on_the_results": {"notes": ["The remaining notes are on the crystal's structure and ground state.", "The crystal's relaxation began in space group Cm with 14 atoms in the primitive cell, and ended within 0.03 Å of the higher symmetry of space group Aem2.", "In its magnetic order, a distortion shifts atoms by up to 0.07 Å, which is averaged out in the structure that is given."]}, "run_times": {"this_property": ["Our DFT code, r²SCAN+U single point with Bader charges (14 atoms, 240 k-points): 39 s on 16 vCPUs (Intel Xeon)."]}}